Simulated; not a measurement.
{"material": "amorphous Nb₂O₅ on monolayer MoSe₂", "family": "amorphous insulators on monolayer channels", "design": {"channel": "MoSe2", "host": "Nb", "guest": null, "share": 0.2, "nitrogen": 0}, "what": "one periodic stack of amorphous Nb₂O₅ and monolayer MoSe₂, with two interfaces", "formula": "Mo12Nb34H8O89Se24", "method": "A stack is periodic, with one perfect trigonal prismatic sheet of 12 formula units between the two faces of a film of the insulator. The film was melted and quenched alone by the learned potential PET-MAD, with every mass set to 25 u, and four hydrogens on each face, which extra anions balance (two H₂O in an oxide). Restraints kept it within 21 Å, the anions apart, and each hydrogen on an anion near its face. That potential, with D3's dispersion, laid the sheet on the film and set the stack's height. Then r²SCAN+rVV10 relaxed its atoms for up to about eight steps at Γ, and r²SCAN at one other k-point lined up the sheet and the film's middle by the potentials at their atoms. The insulator's edges are medians over 6 cells of the glass alone, which PET-MAD quenched and r²SCAN relaxed. They are from PBE0 with 1/ε∞ of exact exchange, in one snapshot of PET-MAD's zero-point and 300 K vibrations. The sheet is cut from the 2H crystal, as r²SCAN+rVV10 relaxes that. Its edges are the free sheet's in HSE06, each moved as spin–orbit coupling moves r²SCAN's. The code is our DFT code, but for the crystal, the spin–orbit shifts and the glass's ε∞, which are VASP's.", "check_against_measurements": {"summary": "This method failed its check, against 20 barriers for holes by photoemission on MoS₂ and WS₂ of one or more layers. A change of insulator was 1.31 eV off (root mean square), where 0.5 was allowed and predicting no change gives 1.28. The values were 1.0 eV off, and the worst, one each of TiO₂ and ZnO, 2.5 eV. Three changes of channel on silica were 0.95 eV off, against 0.57. Six conduction edges by internal photoemission were from 0.4 eV too low to 1.4 eV too high. These figures are from before hydrogen was tethered to the anions in the melt. The channel's gap, which the barrier for electrons subtracts, is unchecked, as are the density, the permittivity and the bonds.", "properties": {}}, "caveats": ["The barriers rest on the dipoles of the film's faces, which the potential and the assumed amount of hydrogen set, and the standard errors leave that out. The potential feels no long-range field, and nothing keeps a film unpolarised. So a stack's barriers are for the film's middle, between faces whose own can differ by 2 eV. An insulator that is grown on a sheet may meet it quite differently, and its screening of the sheet's gap isn't included.", "A stack has a gap if r²SCAN gives it over 0.3 eV at its one k-point. The others are averaged in, and the mean is unsound if they are the majority.", "By our own rule, a cell is partly crystallised if its cations' strongest Bragg peak is over half a perfect crystal's. Glassy ones have 0.15 to 0.4 of it, and some lie between.", "The hybrid's gaps of these glasses can miss those of real films by about 2 eV either way. Silica's is 9.9 eV against a measured 8.9 (Afanas'ev and Stesmans, 2000).", "The quick quench leaves defects in some films, such as molecules of water, or silicon with under four anions."], "this_stack": {"electron_barrier_ev": -0.575, "hole_barrier_ev": 4.044, "r2scan_gap_at_one_k_point_ev": 0.722}, "mean_of_all_stacks": {"electron_barrier_ev": -0.175, "hole_barrier_ev": 3.644, "percent_with_a_gap": 100.0}, "partly_crystallised": false, "strongest_bragg_peak_of_the_cations": 0.351, "closest_pair_across_without_hydrogen": {"atoms": "Se–O", "angstrom": 2.84}, "hydrogens_on_no_anion": 0, "oxygens_with_two_or_more_hydrogens": 3, "quench_ps": 14.1, "structure_from_learned_potential": {"lattice_angstrom": [[11.46, 0.0, 0.0], [-5.73, 9.924, 0.0], [0.0, 0.0, 23.941]], "sites_fractional": [["Mo", 0.1724, 0.6682, 0.066], ["Se", 0.8403, 0.3346, 0.9959], ["Se", 0.839, 0.3349, 0.1347], ["Mo", 0.3389, 0.0008, 0.066], ["Se", 0.0068, 0.6692, 0.9961], ["Se", 0.0054, 0.6678, 0.1349], ["Mo", 0.1722, 0.1678, 0.0659], ["Se", 0.8379, 0.8337, 0.9969], ["Se", 0.8385, 0.8343, 0.1354], ["Mo", 0.3389, 0.5015, 0.0661], ["Se", 0.0056, 0.1679, 0.9972], ["Se", 0.0058, 0.1681, 0.1352], ["Mo", 0.5053, 0.8352, 0.0667], ["Se", 0.1724, 0.5015, 0.997], ["Se", 0.1724, 0.5017, 0.1352], ["Mo", 0.5046, 0.3335, 0.065], ["Se", 0.1718, 0.0005, 0.9972], ["Se", 0.1717, 0.0009, 0.1348], ["Mo", 0.6721, 0.6685, 0.0661], ["Se", 0.3379, 0.3347, 0.9963], ["Se", 0.3394, 0.3345, 0.135], ["Mo", 0.8387, 0.0008, 0.0661], ["Se", 0.5052, 0.6699, 0.9979], ["Se", 0.5053, 0.668, 0.1357], ["Mo", 0.6734, 0.1684, 0.0652], ["Se", 0.3392, 0.8346, 0.9969], ["Se", 0.3381, 0.8348, 0.1354], ["Mo", 0.8412, 0.5013, 0.0649], ["Se", 0.5053, 0.1671, 0.9961], ["Se", 0.507, 0.1691, 0.1338], ["Mo", 0.0048, 0.8341, 0.0659], ["Se", 0.6727, 0.5013, 0.9971], ["Se", 0.6732, 0.4992, 0.1326], ["Mo", 0.0057, 0.3348, 0.066], ["Se", 0.6723, 0.0002, 0.9968], ["Se", 0.6726, 0.0028, 0.1352], ["O", 0.7636, 0.4446, 0.7635], ["O", 0.6657, 0.9457, 0.3195], ["O", 0.6045, 0.5891, 0.4865], ["Nb", 0.1942, 0.8914, 0.5385], ["O", 0.3938, 0.478, 0.4205], ["O", 0.365, 0.7225, 0.6702], ["Nb", 0.2716, 0.5394, 0.3458], ["Nb", 0.3603, 0.0982, 0.2939], ["Nb", 0.1926, 0.3641, 0.6279], ["O", 0.2282, 0.5285, 0.6002], ["O", 0.6277, 0.0745, 0.4163], ["Nb", 0.4408, 0.5407, 0.8268], ["O", 0.1561, 0.3416, 0.3232], ["O", 0.2174, 0.1954, 0.6302], ["O", 0.4181, 0.5292, 0.3067], ["Nb", 0.5529, 0.0596, 0.6565], ["O", 0.5269, 0.5435, 0.8937], ["Nb", 0.9646, 0.1737, 0.7468], ["Nb", 0.0914, 0.8275, 0.3917], ["O", 0.3987, 0.4379, 0.6416], ["O", 0.8399, 0.0235, 0.4387], ["O", 0.5824, 0.4115, 0.6797], ["O", 0.9441, 0.0711, 0.3266], ["O", 0.6074, 0.2143, 0.7275], ["O", 0.4482, 0.2956, 0.2578], ["O", 0.1043, 0.131, 0.762], ["O", 0.702, 0.2245, 0.6312], ["O", 0.587, 0.5113, 0.7868], ["O", 0.8398, 0.8174, 0.4977], ["O", 0.3662, 0.6352, 0.5063], ["Nb", 0.5298, 0.227, 0.5187], ["O", 0.0432, 0.0574, 0.5326], ["O", 0.9467, 0.8815, 0.3914], ["O", 0.1499, 0.4821, 0.4148], ["O", 0.1668, 0.0931, 0.8717], ["O", 0.2715, 0.3304, 0.5194], ["O", 0.763, 0.1888, 0.2852], ["Nb", 0.3116, 0.3065, 0.4517], ["Nb", 0.3921, 0.2539, 0.6489], ["O", 0.2561, 0.7666, 0.5422], ["O", 0.7809, 0.0225, 0.5574], ["O", 0.2093, 0.9727, 0.3523], ["Nb", 0.8778, 0.4101, 0.473], ["O", 0.4148, 0.9528, 0.3268], ["O", 0.9937, 0.8703, 0.7076], ["O", 0.1113, 0.5774, 0.7642], ["Nb", 0.9569, 0.7306, 0.6445], ["Nb", 0.8263, 0.5073, 0.3468], ["O", 0.2107, 0.6123, 0.3012], ["O", 0.596, 0.1051, 0.5237], ["O", 0.4075, 0.0886, 0.6506], ["O", 0.0475, 0.5272, 0.5029], ["Nb", 0.9703, 0.9848, 0.4612], ["O", 0.8913, 0.5265, 0.6569], ["O", 0.9818, 0.6841, 0.3433], ["O", 0.496, 0.2987, 0.5791], ["O", 0.1927, 0.1189, 0.2758], ["O", 0.6536, 0.4869, 0.3576], ["O", 0.3806, 0.688, 0.4018], ["O", 0.4547, 0.2237, 0.8243], ["O", 0.9342, 0.6838, 0.5651], ["O", 0.3152, 0.3501, 0.812], ["O", 0.6815, 0.5787, 0.5866], ["O", 0.7162, 0.3818, 0.5106], ["O", 0.0282, 0.3013, 0.8061], ["O", 0.3726, 0.2374, 0.7286], ["O", 0.1164, 0.7479, 0.6836], ["Nb", 0.9283, 0.042, 0.5938], ["O", 0.7911, 0.7931, 0.2857], ["O", 0.8557, 0.3906, 0.394], ["O", 0.6545, 0.7499, 0.3926], ["O", 0.7745, 0.595, 0.8728], ["O", 0.5706, 0.9582, 0.7151], ["O", 0.498, 0.9226, 0.6037], ["O", 0.0975, 0.8958, 0.4708], ["O", 0.8699, 0.8604, 0.6206], ["O", 0.864, 0.595, 0.4527], ["Nb", 0.525, 0.6765, 0.4486], ["O", 0.5357, 0.7366, 0.8082], ["O", 0.5908, 0.8541, 0.483], ["Nb", 0.5527, 0.3289, 0.7647], ["Nb", 0.6976, 0.0422, 0.486], ["Nb", 0.5959, 0.5859, 0.6481], ["O", 0.9063, 0.0024, 0.8804], ["Nb", 0.1602, 0.7911, 0.7581], ["Nb", 0.2539, 0.1523, 0.8036], ["Nb", 0.8036, 0.623, 0.8015], ["O", 0.8867, 0.287, 0.7153], ["O", 0.026, 0.2432, 0.5974], ["Nb", 0.5903, 0.0604, 0.34], ["Nb", 0.7865, 0.6391, 0.512], ["O", 0.5544, 0.2022, 0.3229], ["O", 0.0004, 0.7105, 0.7999], ["O", 0.453, 0.2631, 0.4572], ["O", 0.3464, 0.0545, 0.529], ["O", 0.3621, 0.5633, 0.7466], ["O", 0.1328, 0.1553, 0.4223], ["O", 0.7838, 0.665, 0.6887], ["Nb", 0.4875, 0.4134, 0.3148], ["Nb", 0.8291, 0.866, 0.7128], ["O", 0.1231, 0.8977, 0.6046], ["Nb", 0.1782, 0.4713, 0.779], ["Nb", 0.2219, 0.6265, 0.4643], ["Nb", 0.3857, 0.718, 0.5944], ["Nb", 0.7876, 0.3603, 0.6912], ["O", 0.1389, 0.3539, 0.7032], ["Nb", 0.1318, 0.1738, 0.3349], ["O", 0.803, 0.7846, 0.787], ["O", 0.8263, 0.0103, 0.7692], ["Nb", 0.4683, 0.7731, 0.7423], ["O", 0.2298, 0.9749, 0.7769], ["O", 0.5205, 0.6787, 0.5975], ["O", 0.3448, 0.2686, 0.3573], ["O", 0.1936, 0.7576, 0.4264], ["O", 0.6306, 0.5568, 0.2516], ["Nb", 0.7875, 0.8883, 0.3414], ["O", 0.9102, 0.0597, 0.675], ["O", 0.2769, 0.5406, 0.8476], ["O", 0.3516, 0.0232, 0.2312], ["O", 0.3333, 0.802, 0.7739], ["O", 0.6274, 0.7499, 0.6959], ["O", 0.8507, 0.2426, 0.4868], ["O", 0.8232, 0.4418, 0.2807], ["H", 0.7917, 0.286, 0.2799], ["H", 0.6953, 0.6532, 0.2624], ["H", 0.6795, 0.524, 0.2301], ["H", 0.8405, 0.1765, 0.2875], ["H", 0.6208, 0.5601, 0.8939], ["H", 0.8583, 0.9428, 0.8494], ["H", 0.0681, 0.0545, 0.8784], ["H", 0.8974, 0.0806, 0.8739]]}, "structure_after_r2scan": {"lattice_angstrom": [[11.46, 0.0, 0.0], [-5.73, 9.924, 0.0], [0.0, 0.0, 23.941]], "sites_fractional": [["Mo", 0.1598, 0.6387, 0.0689], ["Se", 0.8278, 0.3052, 0.9984], ["Se", 0.8265, 0.3048, 0.138], ["Mo", 0.326, 0.9713, 0.0684], ["Se", 0.994, 0.6388, 0.9988], ["Se", 0.9927, 0.638, 0.1382], ["Mo", 0.1594, 0.1381, 0.0684], ["Se", 0.8245, 0.8035, 0.9993], ["Se", 0.8261, 0.8042, 0.1387], ["Mo", 0.3256, 0.4712, 0.0691], ["Se", 0.9924, 0.1382, 0.9996], ["Se", 0.9931, 0.1378, 0.1383], ["Mo", 0.4922, 0.8057, 0.0697], ["Se", 0.1597, 0.4718, 0.9995], ["Se", 0.1592, 0.4716, 0.1385], ["Mo", 0.4911, 0.3037, 0.0677], ["Se", 0.1585, 0.9705, 0.9991], ["Se", 0.1586, 0.9709, 0.1375], ["Mo", 0.6589, 0.6386, 0.0693], ["Se", 0.3251, 0.3054, 0.9986], ["Se", 0.3255, 0.3037, 0.138], ["Mo", 0.826, 0.9706, 0.069], ["Se", 0.4917, 0.64, 0.001], ["Se", 0.4918, 0.6381, 0.1391], ["Mo", 0.6609, 0.1392, 0.0678], ["Se", 0.3264, 0.8047, 0.9994], ["Se", 0.3253, 0.8059, 0.1387], ["Mo", 0.8281, 0.4713, 0.0681], ["Se", 0.4925, 0.1377, 0.9983], ["Se", 0.4947, 0.1395, 0.1363], ["Mo", 0.9917, 0.8039, 0.0685], ["Se", 0.6598, 0.4718, 0.9997], ["Se", 0.6598, 0.4685, 0.1362], ["Mo", 0.9929, 0.3049, 0.0688], ["Se", 0.6594, 0.9704, 0.9994], ["Se", 0.6602, 0.9732, 0.1384], ["O", 0.7751, 0.4512, 0.7612], ["O", 0.6682, 0.9685, 0.3269], ["O", 0.6065, 0.5969, 0.4861], ["Nb", 0.1976, 0.898, 0.534], ["O", 0.3902, 0.4887, 0.4243], ["O", 0.3726, 0.7261, 0.6693], ["Nb", 0.2665, 0.5526, 0.3462], ["Nb", 0.356, 0.109, 0.2966], ["Nb", 0.1979, 0.3702, 0.6246], ["O", 0.23, 0.5351, 0.6001], ["O", 0.6194, 0.0912, 0.4243], ["Nb", 0.4524, 0.5502, 0.8254], ["O", 0.1496, 0.3572, 0.3223], ["O", 0.2198, 0.1972, 0.6296], ["O", 0.4167, 0.5444, 0.3103], ["Nb", 0.5666, 0.0695, 0.6505], ["O", 0.5427, 0.5597, 0.8907], ["Nb", 0.9793, 0.1799, 0.7481], ["Nb", 0.0845, 0.8338, 0.3911], ["O", 0.4019, 0.4414, 0.6366], ["O", 0.8331, 0.0299, 0.4397], ["O", 0.5846, 0.4205, 0.6781], ["O", 0.9459, 0.0789, 0.3303], ["O", 0.6209, 0.2267, 0.7221], ["O", 0.4437, 0.3065, 0.2601], ["O", 0.1178, 0.1384, 0.7604], ["O", 0.7233, 0.2321, 0.6299], ["O", 0.601, 0.5179, 0.7856], ["O", 0.84, 0.8271, 0.4976], ["O", 0.3639, 0.6395, 0.5071], ["Nb", 0.5334, 0.2355, 0.5169], ["O", 0.0431, 0.0658, 0.532], ["O", 0.9402, 0.8862, 0.3925], ["O", 0.1416, 0.497, 0.4142], ["O", 0.1758, 0.0963, 0.8689], ["O", 0.2715, 0.3351, 0.5212], ["O", 0.7414, 0.1955, 0.2828], ["Nb", 0.312, 0.3149, 0.4524], ["Nb", 0.3947, 0.258, 0.6471], ["O", 0.2585, 0.7719, 0.5415], ["O", 0.7793, 0.0288, 0.5597], ["O", 0.2009, 0.9818, 0.3526], ["Nb", 0.8811, 0.4156, 0.4701], ["O", 0.4139, 0.9659, 0.3345], ["O", 0.0011, 0.8761, 0.7045], ["O", 0.1229, 0.5842, 0.7577], ["Nb", 0.9639, 0.7344, 0.6418], ["Nb", 0.8203, 0.5144, 0.3463], ["O", 0.2139, 0.6362, 0.3039], ["O", 0.6067, 0.1225, 0.5323], ["O", 0.4216, 0.0996, 0.6458], ["O", 0.0466, 0.5376, 0.5027], ["Nb", 0.9712, 0.9982, 0.4609], ["O", 0.9026, 0.5354, 0.654], ["O", 0.9806, 0.6901, 0.3428], ["O", 0.5009, 0.3083, 0.5764], ["O", 0.1931, 0.136, 0.2766], ["O", 0.6501, 0.4981, 0.3601], ["O", 0.3773, 0.6979, 0.4044], ["O", 0.4684, 0.2271, 0.8196], ["O", 0.9405, 0.6931, 0.5618], ["O", 0.3334, 0.3564, 0.8115], ["O", 0.6878, 0.5832, 0.5842], ["O", 0.7197, 0.3906, 0.5059], ["O", 0.0454, 0.3132, 0.8044], ["O", 0.3797, 0.2405, 0.7261], ["O", 0.1272, 0.7584, 0.6794], ["Nb", 0.9293, 0.0475, 0.5946], ["O", 0.779, 0.8079, 0.2858], ["O", 0.8459, 0.3921, 0.3919], ["O", 0.6501, 0.7596, 0.3943], ["O", 0.7926, 0.6019, 0.8716], ["O", 0.5805, 0.968, 0.7102], ["O", 0.5022, 0.924, 0.6007], ["O", 0.0955, 0.9106, 0.4695], ["O", 0.8756, 0.8668, 0.6181], ["O", 0.8705, 0.6095, 0.4498], ["Nb", 0.523, 0.6838, 0.4505], ["O", 0.5481, 0.7469, 0.8048], ["O", 0.5861, 0.8625, 0.4857], ["Nb", 0.5641, 0.3384, 0.7609], ["Nb", 0.6963, 0.0501, 0.4889], ["Nb", 0.6019, 0.5923, 0.645], ["O", 0.9195, 0.9825, 0.8785], ["Nb", 0.172, 0.8, 0.7545], ["Nb", 0.2688, 0.16, 0.8036], ["Nb", 0.8158, 0.6275, 0.8007], ["O", 0.9023, 0.2963, 0.7155], ["O", 0.0292, 0.2492, 0.5964], ["Nb", 0.5874, 0.0784, 0.3462], ["Nb", 0.7912, 0.65, 0.5093], ["O", 0.5485, 0.2173, 0.328], ["O", 0.0127, 0.7164, 0.7952], ["O", 0.4532, 0.272, 0.4555], ["O", 0.3527, 0.0593, 0.524], ["O", 0.3788, 0.5687, 0.7443], ["O", 0.1303, 0.1671, 0.4229], ["O", 0.7923, 0.6714, 0.6849], ["Nb", 0.4876, 0.4287, 0.315], ["Nb", 0.8375, 0.8714, 0.7119], ["O", 0.1313, 0.9072, 0.6002], ["Nb", 0.1914, 0.4807, 0.7743], ["Nb", 0.2225, 0.641, 0.4653], ["Nb", 0.3904, 0.7243, 0.5931], ["Nb", 0.8043, 0.3678, 0.6901], ["O", 0.1508, 0.36, 0.7011], ["Nb", 0.1327, 0.1921, 0.3347], ["O", 0.8124, 0.7882, 0.7847], ["O", 0.839, 0.0166, 0.7695], ["Nb", 0.4805, 0.7836, 0.7398], ["O", 0.2414, 0.981, 0.774], ["O", 0.5253, 0.6836, 0.5955], ["O", 0.3394, 0.2865, 0.3595], ["O", 0.194, 0.7761, 0.4314], ["O", 0.6283, 0.5675, 0.2542], ["Nb", 0.784, 0.9016, 0.3435], ["O", 0.9177, 0.0659, 0.6751], ["O", 0.2888, 0.5479, 0.8437], ["O", 0.3501, 0.0281, 0.2368], ["O", 0.3449, 0.8086, 0.7714], ["O", 0.6377, 0.7577, 0.693], ["O", 0.8549, 0.2503, 0.4868], ["O", 0.8104, 0.4483, 0.2803], ["H", 0.7712, 0.2926, 0.2757], ["H", 0.6861, 0.6673, 0.2606], ["H", 0.6638, 0.5396, 0.2232], ["H", 0.8131, 0.1774, 0.2742], ["H", 0.6324, 0.5734, 0.8992], ["H", 0.8773, 0.9354, 0.844], ["H", 0.0753, 0.0495, 0.8769], ["H", 0.889, 0.0459, 0.8846]]}, "definitions": "The barrier for holes is the channel's valence edge less the insulator's, and that for electrons is the insulator's conduction edge less the channel's. By our own rule, the glass's valence edge passes over one filled level for every 20 anions, which in oxides usually puts it 0.2 to 0.7 eV under the highest, and with nitrogen can put it further. Its conduction edge passes over up to as many empty levels that are spread over fewer than ten atoms.", "run_times": ["r²SCAN and HSE06 on the channel in our DFT code, 2 runs (3 to 12 atoms): 10 to 58 s each on 16 vCPUs (AMD EPYC).", "melt, quench and vibrations of the glass with PET-MAD, 6 runs (98 atoms): 1,696 to 1,790 s each on 4 vCPUs (Intel Xeon).", "r²SCAN relaxation of the glass in our DFT code, 6 runs (98 atoms): 217 to 749 s each on 16 vCPUs (AMD EPYC, Intel Xeon).", "levels of the glass in our DFT code, once with HSE06 and twice with dielectric-dependent PBE0, 6 runs (98 atoms): 242 to 459 s each on 16 vCPUs (AMD EPYC).", "melt and quench of the film with PET-MAD, 16 runs (131 atoms): 1,383 to 2,954 s each on 4 vCPUs (AMD EPYC, Intel Xeon).", "relaxation of the sheet on the film with PET-MAD and D3, 16 runs (167 atoms): 237 to 698 s each on 4 vCPUs (AMD EPYC, Intel Xeon).", "r²SCAN+rVV10 relaxation of the stack in our DFT code, 16 runs (167 atoms): 83 to 204 s each on 16 vCPUs (AMD EPYC, Intel Xeon)."]}